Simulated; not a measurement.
{"formula": "Ca4GdO(BO3)3", "space_group": "Cm", "property": "relaxed structure and ground state", "method": {"name": "r²SCAN", "program": "dft", "in_general": "The crystal is relaxed with density functional theory in a plane-wave PAW code, using r²SCAN, a meta-GGA functional, with spin. DFT starts from a learned potential's guess (PET-MAD or PET-OMat) where that lies near the starting structure, and from the starting structure too where the guess goes far. A few collinear magnetic orders are tried wherever a moment survives, and the relaxation keeps the starting symmetry unless such an order lowers it. All this is at 0 K, for perfectly ordered crystals, without zero-point energy, spin–orbit coupling, a Hubbard U or long-range dispersion forces."}, "structure": {"cell": {"a": 8.076, "b": 15.999, "c": 3.553, "beta": 101.31}, "sites": [["Ca", "4b", 0, 0.1127, 0], ["Ca", "4b", 0.1228, 0.3174, 0.3295], ["Gd", "2a", 0.3592, 0, 0.6727], ["B", "2a", 0.7341, 0, 0.3733], ["B", "4b", 0.3095, 0.1944, 0.7552], ["O", "2a", 0.1855, 0, 0.0923], ["O", "2a", 0.5599, 0, 0.2767], ["O", "4b", 0.1522, 0.1718, 0.5575], ["O", "4b", 0.3201, 0.4253, 0.4213], ["O", "4b", 0.328, 0.2689, 0.9504], ["O", "4b", 0.4474, 0.1429, 0.7528]], "relaxed_in": "r²SCAN", "starting_structure": "a measured one from the Crystallography Open Database", "before_relaxation": {"space_group": "Cm", "cell": {"a": 8.078, "b": 15.981, "c": 3.552, "beta": 101.26}, "sites": [["Ca", "4b", 0, 0.1127, 0], ["Ca", "4b", 0.1203, 0.3184, 0.3258], ["Gd", "2a", 0.3585, 0, 0.6737], ["B", "2a", 0.7347, 0, 0.3748], ["B", "4b", 0.3076, 0.1944, 0.7556], ["O", "2a", 0.1844, 0, 0.0949], ["O", "2a", 0.5609, 0, 0.2824], ["O", "4b", 0.151, 0.1724, 0.5591], ["O", "4b", 0.3196, 0.4254, 0.4227], ["O", "4b", 0.3275, 0.2684, 0.951], ["O", "4b", 0.4447, 0.143, 0.7518]]}}, "values": {"volume_Å3_per_atom": 12.5, "density_g_per_cm3": 3.76, "formation_energy_eV_per_atom": -3.217, "cohesive_energy_eV_per_atom": 6.51, "band_gap_eV": 4.95, "least_direct_gap_eV": 4.95, "magnetic_order": "antiferromagnetic", "net_spin_moment_μB_per_formula_unit": 0.0, "largest_atomic_spin_moment_μB": 6.84}, "measured": ["Measured at an unlisted temperature: a = 8.078 Å, b = 15.981 Å, c = 3.552 Å and β = 101.26° (Mougel et al., Journal of Materials Chemistry, 1998; COD 7209446). The relaxed volume is 0.1% larger. In the measured cell, the relaxed fractional coordinates put every atom within 0.03 Å of its measured place."], "notes_on_the_results": {"notes": ["Relaxed Ca₄GdO(BO₃)₃: space group Cm, 18 atoms in the primitive cell, 12.50 Å³ per atom, 3.76 g/cm³", "Neighbours: Ca1 has 6 O at 2.32 to 2.37 Å [CaO₆ octahedron, angles 80 to 101°]. Ca2 has 7 O at 2.33 to 2.85 Å [1 more O at 2.96 Å]. Gd has 6 O at 2.24 to 2.42 Å [GdO₆ octahedron, angles 76 to 104°; 2 more O at 3.20 Å]. B1 and B2 have 3 O at 1.37 to 1.39 Å. O1 has 2 Gd at 2.24 and 2.26 Å and 2 Ca at 2.33 Å. O2 has 1 B at 1.38 Å and 2 Gd at 2.35 and 2.42 Å. O3 and O4 have 1 B at 1.37 to 1.38 Å and 3 Ca at 2.32 to 2.46 Å. O5 has 1 B at 1.37 Å and 4 Ca at 2.33 to 2.85 Å. O6 has 1 B at 1.39 Å, 2 Ca at 2.34 and 2.35 Å and 1 Gd at 2.39 Å. The shortest Ca–B distance is 2.75 Å, Ca–Ca 3.55 Å, Gd–Gd 3.55 Å and Ca–Gd 3.79 Å.", "Formation energy: −3.217 eV per atom, from fcc Ca (space group Fm-3m), ferromagnetic hcp Gd (space group P6_3/mmc), α-rhombohedral B (space group R-3m) and O₂ molecules.", "Magnetism: antiferromagnetic, with no net moment. Spins are opposed in all of the Gd–Gd pairs at 3.55 Å. The moments within atomic spheres, whose radii are about 0.4 of each atom's shortest bond and so grow with it, are Gd ±6.84 μB.", "This is the lowest state found from seven collinear starts. On the structure relaxed from parallel spins, rougher runs with fewer k-points give the states these energies in meV per Gd, by the share of Gd–Gd pairs that are opposed: this order (all at 3.55 Å, none at 8.08 Å and all at 8.96 Å), −2.0; all at 3.55 Å, all at 8.08 Å and half at 8.96 Å, −2.0; all at 3.55 Å, none at 8.08 Å and none at 8.96 Å, −2.0; half at 3.55 Å, all at 8.08 Å and half at 8.96 Å, −1.0; parallel, 0. With the full k-points, and relaxed only where that promised a gain, this state lies 2.0 meV per Gd below parallel spins. Relaxing this order promised next to no gain, so its structure is the one to which the parallel start relaxed. The list leaves out further states, from 0.0 up.", "Band gap (r²SCAN): 4.95 eV, direct. That is in the zone of the magnetic cell, which is twice as large as the crystal's primitive cell and folds its bands."]}, "run_times": {"this_calculation": ["r²SCAN single point, 4 runs (18 atoms, spin-polarised): from 29 s (32 k-points, light settings) to 76 s (48 k-points, light settings) on 4 vCPUs, summing to 3.8 min.", "r²SCAN single point, 9 runs (spin-polarised): from 10 s (36 atoms, 16 k-points, light settings) to 58 s (36 atoms, 96 k-points) on 16 vCPUs, summing to 3.8 min.", "r²SCAN relaxation (18 atoms, 48 k-points, spin-polarised, 7 steps): 54 s on 16 vCPUs (AMD EPYC).", "r²SCAN single point with band energies, 2 runs (36 atoms, 96 k-points, spin-polarised): 62 s (bands at 27 k-points) and 1.9 min (bands at 66 k-points) on 16 vCPUs (AMD EPYC).", "Together these used 2.3 vCPU-hours."]}}